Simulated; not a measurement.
{"formula": "CaCo4Sn2Ge4", "space_group": "I-42m", "property": "magnetic ground state among collinear orders", "method": {"name": "r²SCAN", "program": "dft", "known_error": "On metals of V to Ni other than oxides and halides in our tests, it told rightly whether a magnet has a net moment or is an antiferromagnet in 82 of 96, made strong magnets' net moments 14% too large on average, and gave moments to 13 of 22 that have no magnetic order. Its competing phases and elements may have used any of our builds. Put on one zero, their energies agreed within 0.13 meV per atom in nine of ten, but about one magnetic run in fifty ended in another state."}, "notes": ["The values leave out spin–orbit coupling.", "r²SCAN puts the magnetic metals Cr, Fe and Co too low in energy beside many of their compounds, so one that has been made can seem unstable, most of all where that element is among its competing phases."], "structure": {"cell": {"a": 6.53, "c": 8.398}, "sites": [["Ca", "2a", 0, 0, 0], ["Co", "8i", 0.1615, 0.1615, 0.4066], ["Sn", "4c", 0, 0.5, 0], ["Ge", "8i", 0.1783, 0.1783, 0.6988]], "relaxed_in": "r²SCAN", "starting_structure": "a calculated one from the Open Quantum Materials Database"}, "values": {"magnetic_order": "none", "kind_of_order_is_decided_in_this_method": true, "net_moment_μB_per_formula_unit": 0.0}, "ground_state": {"method": "r²SCAN", "program": "dft", "energy_above_hull_meV_per_atom": 34}, "notes_on_the_results": {"notes": ["No lower state came from starting with parallel or opposed spins."]}}